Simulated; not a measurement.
{"formula": "La4N2Te3", "space_group": "Pnma", "property": "lattice thermal conductivity", "of": {"temperature_K": 600}, "method": {"name": "the phonons' Boltzmann equation with three-phonon, four-phonon and isotope scattering, and wave-like tunnelling between branches, on forces from r²SCAN+rVV10", "program": "The DFT code, phono3py 4.13 and FourPhonon 1.3, with our own scripts for the force constants", "known_error": "In our test of r²SCAN near 300 K on 44 crystals that are bonded in three dimensions, it lay typically 13% above single crystals' measured values and 50% above polycrystals', and one in ten was off by a factor of 2."}, "notes": ["The crystal is taken as perfectly ordered, and any mixing of its elements on one kind of site, as in a solid solution, would usually lower the conductivity, and greatly if their masses differ widely.", "The conductivity is a mean over directions, for the perfect lattice as it is at 0 K, whether or not that survives to this temperature.", "The force constants were fitted to the forces in 40 randomly displaced supercells, with Born charges found by perturbation theory with r²SCAN.", "The strongest bonds set the cubic forces' share, which says little of a loosely held atom.", "The carriers' medians are weighted by the heat that each mode carries, and that of the free path needn't be the product of the other two. These medians follow whichever modes still carry the heat, so more scattering can raise them.", "Branches are counted from the lowest at each wavevector.", "The phonons' mesh has 175 wavevectors, and a listed mode's share of the heat is that of all its equivalent wavevectors together. The modes nearest Γ also stand for the longer waves that the mesh misses, so their shares, and those of the lowest frequencies, depend on the mesh.", "Tunnelling between branches is in the conductivity, and is left out of the shares of the heat and of the medians.", "An element's sites are numbered in the order in which the structure lists them.", "Wavevectors q are in the reciprocal axes of the conventional cell.", "The values leave out spin–orbit coupling.", "The remaining notes are on the crystal's structure and ground state.", "Without spin–orbit coupling, a narrow gap in r²SCAN+rVV10 of a compound of Sb, Te, Hg or Tl can be too wide as well as too narrow."], "caution": "The crystal's structure or ground state is in some doubt; see the notes after the results.", "values": {"conductivity_W_per_m_K": 0.86, "conductivity_by_axis_W_per_m_K": {"a": 0.68, "b": 1.1, "c": 0.75}, "isotopically_pure_conductivity_W_per_m_K": 0.87, "conductivity_in_100_nm_grains_W_per_m_K": 0.76, "conductivity_by_axis_within_one_100_nm_grain_W_per_m_K": {"a": 0.58, "b": 1.1, "c": 0.63}, "frequency_below_which_heat_is_carried_in_100_nm_grains_cm-1": {"50%": 38, "90%": 362}, "percent_of_heat_by_the_lowest_three_branches_in_100_nm_grains": 50, "lattice_thermal_diffusivity_mm2_per_s": 0.61, "isochoric_heat_capacity_MJ_per_m3_K": 1.42, "heat_carriers": {"median_free_path_nm": 9.2, "median_speed_km_per_s": 1.9, "median_lifetime_ps": 4.8, "percent_of_heat_capacity_that_carries_half_the_heat": 1.0}, "frequency_below_which_heat_is_carried_cm-1": {"50%": 34, "90%": 351}, "percent_of_heat_by_frequency_cm-1": {"0 to 50": 67, "50 to 100": 14, "100 to 150": 4, "150 to 200": 3, "200 to 250": 0, "250 to 300": 0, "300 to 350": 3, "350 to 400": 6, "over 400": 4}, "percent_of_heat_by_branch": {"1": 14, "2": 21, "3": 22, "4": 3, "5": 3, "6": 2, "7 to 108": 35}, "modes_that_carry_the_most_heat": [{"branch": 3, "at": "q = (0, 0, 1/5)", "equivalent_wavevectors": 2, "frequency_cm-1": 22, "speed_km_per_s": 3.8, "lifetime_ps": 23, "percent_of_heat": 4.5}, {"branch": 3, "at": "q = (1/7, 0, 0)", "equivalent_wavevectors": 2, "frequency_cm-1": 24, "speed_km_per_s": 3.7, "lifetime_ps": 18, "percent_of_heat": 4.0}, {"branch": 3, "at": "q = (1/7, 0, 1/5)", "equivalent_wavevectors": 4, "frequency_cm-1": 32, "speed_km_per_s": 3.6, "lifetime_ps": 8.3, "percent_of_heat": 2.6}, {"branch": 2, "at": "q = (0, 1/5, 1/5)", "equivalent_wavevectors": 4, "frequency_cm-1": 17, "speed_km_per_s": 2.1, "lifetime_ps": 24, "percent_of_heat": 2.5}, {"branch": 3, "at": "q = (0, 1/5, 0)", "equivalent_wavevectors": 2, "frequency_cm-1": 22, "speed_km_per_s": 3.6, "lifetime_ps": 15, "percent_of_heat": 2.5}, {"branch": 2, "at": "q = (1/7, 0, 1/5)", "equivalent_wavevectors": 4, "frequency_cm-1": 18, "speed_km_per_s": 2.1, "lifetime_ps": 20, "percent_of_heat": 2.1}, {"branch": 2, "at": "q = (1/7, 1/5, 0)", "equivalent_wavevectors": 4, "frequency_cm-1": 20, "speed_km_per_s": 2.2, "lifetime_ps": 18, "percent_of_heat": 2.1}, {"branch": 2, "at": "q = (1/7, 1/5, 1/5)", "equivalent_wavevectors": 8, "frequency_cm-1": 22, "speed_km_per_s": 2.1, "lifetime_ps": 11, "percent_of_heat": 2.1}], "heat_capacity_weighted_anharmonic_linewidth_percent_of_frequency": 3.8, "cubic_forces_at_classical_thermal_displacements_percent_of_harmonic": 21, "four_phonon_percent_of_heat_carrying_phonons_scattering": 8, "tunnelling_percent_of_conductivity": 30}, "structure": {"cell": {"a": 7.476, "b": 11.813, "c": 11.641}, "sites": [["La", "4c", 0.0885, 0.25, 0.1589], ["La", "4c", 0.2217, 0.25, 0.5297], ["La", "8d", 0.1479, 0.0508, 0.8906], ["N", "8d", 0.0553, 0.6218, 0.9664], ["Te", "4c", 0.4185, 0.25, 0.7701], ["Te", "8d", 0.0684, 0.5769, 0.6359]], "relaxed_in": "r²SCAN+rVV10", "starting_structure": "a calculated one from the Materials Project"}, "ground_state": {"method": "r²SCAN+rVV10", "program": "dft", "energy_above_hull_meV_per_atom": 0, "magnetic_order": "none"}, "notes_on_the_results": {"notes": ["The conductivity would be 6% higher without four-phonon scattering, and unchanged in the relaxation-time approximation.", "Our own correction for the longest sound waves, which phono3py's mesh samples poorly, gives 10% of the conductivity.", "The grains' walls are taken to scatter every phonon. The conductivity in grains includes 0.26 W/(m K) of tunnelling, which was calculated again with the walls' scattering added to the modes' widths. The values by axis within one grain include tunnelling.", "Tunnelling isn't calculated again for the mean values without four-phonon scattering and with one isotope of each element, but is held at 0.26 W/(m K).", "By the fitted force constants, the lowest optical mode at Γ is 41 cm⁻¹, with 83% of its kinetic energy on La (37% on La3 and 36% on La2) and 12% on Te (12% on Te2); and the lowest mode of the waves that double the cell, at q = (0, 0, 1/2), is 25 cm⁻¹, moving the atoms mostly along b, with 61% of its kinetic energy on La (29% on La3 and 17% on La2) and 36% on Te (26% on Te2). Under 40 cm⁻¹ the fit can be off by tens of cm⁻¹, and can hide a weak instability. A mode can be low because its atoms are heavy, so these shares needn't show which atom is held most loosely.", "A separate calculation of its harmonic spectrum, by frozen waves, found no imaginary mode at its own wavevectors.", "The remaining notes are on the crystal's structure and ground state.", "Learned potentials relaxed some other structures of this formula and put them higher, and DFT didn't calculate them, so one may still be lower."]}, "run_times": {"this_property": ["Drawing of randomly displaced supercells: 3 s on 4 vCPUs (AMD EPYC).", "r²SCAN+rVV10 single point, 44 runs: from 34 s (144 atoms, 1 k-point) to 5.6 min (180 atoms, 2×2×2 k-mesh) on 16 vCPUs, summing to 57 min.", "r²SCAN DFPT permittivity and Born charges with their ground state (36 atoms, 24 k-points, further k-points of its own for the field's response): 2.0 min on 16 vCPUs (AMD EPYC).", "phono3py and FourPhonon, phonon Boltzmann transport with three-phonon scattering and randomly sampled four-phonon processes, after a fit of force constants to given forces (36 atoms, 175 three-phonon q-points): 7.1 min on 16 vCPUs (AMD EPYC).", "Together these used 18 vCPU-hours."]}}